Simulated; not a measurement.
{"material": "Mo₃S₄ on AlN(000-1)", "family": "contacts to nitride semiconductors", "design": {"semiconductor": "AlN", "face": "(000-1)", "contact": "Mo3S4"}, "name": "Mo₃S₄ on AlN(000-1)", "semiconductor": "AlN", "semiconductor_face": "(000-1)", "contact": "Mo3S4", "contact_structure": "relaxed from COD 1539033", "contact_space_group": "R-3", "spin": "none, so any magnetic order is left out", "terminating_element": null, "segregated_element": null, "method": "Periodic cells of alternating semiconductor and contact, each with two interfaces and its own orientation of the contact, which takes the strain. The learned potential PET-MAD chose each cell's endings and arrangement. Our DFT code then relaxed all but the semiconductor's middle in r²SCAN (PAW, 480 eV). A barrier joins r²SCAN's Fermi level to the bulk's HSE06 band edges through the electrostatic potential in that middle, with spin–orbit coupling in the valence edge. It is the named face's, and the interface energy is the mean of that face's and the opposite one's. The interface energy is against the bulk semiconductor and the strained contact, whose strain energy is the learned potential's, at the chemical potentials given, which are in the middle of any range that is left free, and against the pure element for any added atoms. That with no reservoir has each cell at the potentials that favour it least, of those that the two crystals allow. A relaxation has settled once its forces are under 0.12 eV/Å and the next step promises under 0.03 eV, or once they are under 0.35 eV/Å and two steps have gained under 0.03 eV.", "check_against_measurements": {"summary": "This method failed its comparison with measurements on such contacts. Against published electron barriers of 13 contacts on GaN and AlN, it was 1.16 eV off (root mean square), though studies of n-type and p-type layers differ by more than that among themselves. Within one study, the difference between two contacts was 1.00 eV off, which is worse than the 0.42 eV of predicting none. AlGaN₂, BN, most compounds and interface energies are unchecked. That comparison came before the search was made to favour stoichiometric faces, and a rerun of most of its cases was still worse than predicting none. The calculated gaps of GaN and AlN are 3.15 and 5.61 eV, against a measured 3.43 (Liu et al., MRS Proceedings) and 6.02 (Physical Review B 82, 075208, 2010). So these values are this method's, and aren't known to be a real contact's.", "properties": {}}, "notes": ["with one cell, the barrier is that of the arrangement found, and another search could give a different one", "on this polar face the barrier is rough, as the potential's slope in the semiconductor's middle is followed in a straight line to the face", "every interface is clean and at 0 K; the search lets the outer 3 to 4 Å of each crystal mix, which for a reactive metal can take up most or all of the contact, as that may be only 11 Å thick", "the search is short and can miss the lowest arrangement, and the barriers have no image lowering or band bending", "the k-mesh is shifted to leave out the zone's centre, so states at a band's very edge aren't sampled; a negative barrier means that the Fermi level lies in the band, and its size is rough", "VASP supplied the band edges' small steps from the k-mesh to the true extrema, and the spin–orbit shift", "in choosing the cells, any more or less N than a stoichiometric face has was priced at whichever end of the semiconductor's range of chemical potentials favours it least", "the search could add or remove outer atoms, so the element that meets the contact needn't be the one that usually ends this face"], "electron_barrier_eV": 2.37, "hole_barrier_eV": 3.23, "hse06_band_gap_eV": 5.61, "interface_energy_J_per_m2": 1.88, "interface_energy_with_no_reservoir_J_per_m2": 2.1, "values_are": "means over the cells", "cells_without_a_result": 0, "barrier_standard_error_eV": 0.27, "barrier_standard_error_is": "from the 0.27 eV by which such a contact's cells usually scatter", "chemical_potentials_against_the_elements_eV": {"Al": -1.63, "N": -1.63, "Mo": -0.92, "S": -0.69}, "cells": [{"contact_face": "(0001)", "contact_strains_percent": [0.8, 0.8], "area_angstrom2": 75.2, "formula": "Al81Mo24N81S35", "electron_barrier_eV": 2.37, "hole_barrier_eV": 3.23, "interface_energy_J_per_m2": 1.88, "rough_electron_barrier_at_the_opposite_face_eV": 2.65, "k_mesh": [4, 4, 1], "largest_force_eV_per_angstrom": 0.113, "relaxation_settled": true, "thickest_mixed_layer_angstrom": 0.0, "contact_atoms": 59, "contact_atoms_over_3.6_angstrom_from_the_semiconductors": 39, "structure_from_the_learned_potential": {"lattice_angstrom": [[9.318, 0.0, 0.0], [4.659, 8.069, 0.0], [-3.116, -1.794, 37.694]], "species": ["S", "S", "S", "Mo", "Mo", "Mo", "Mo", "Mo", "Mo", "S", "S", "S", "S", "S", "S", "S", "Al", "Al", "Al", "Al", "Al", "Al", "Al", "Al", "Al", "N", "N", "N", "N", "N", "N", "N", "N", "N", "Al", "Al", "Al", "Al", "Al", "Al", "Al", "Al", "Al", "N", "N", "N", "N", "N", "N", "N", "N", "N", "Al", "Al", "Al", "Al", "Al", "Al", "Al", "Al", "Al", "N", "N", "N", "N", "N", "N", "N", "N", "N", "Al", "Al", "Al", "Al", "Al", "Al", "Al", "Al", "Al", "N", "N", "N", "N", "N", "N", "N", "N", "N", "Al", "Al", "Al", "Al", "Al", "Al", "Al", "Al", "Al", "N", "N", "N", "N", "N", "N", "N", "N", "N", "Al", "Al", "Al", "Al", "Al", "Al", "Al", "Al", "Al", "N", "N", "N", "N", "N", "N", "N", "N", "N", "Al", "Al", "Al", "Al", "Al", "Al", "Al", "Al", "Al", "N", "N", "N", "N", "N", "N", "N", "N", "N", "Al", "Al", "Al", "Al", "Al", "Al", "Al", "Al", "Al", "N", "N", "N", "N", "N", "N", "N", "N", "N", "Al", "Al", "Al", "Al", "Al", "Al", "Al", "Al", "Al", "N", "N", "N", "N", "N", "N", "N", "N", "N", "S", "S", "S", "S", "Mo", "Mo", "Mo", "Mo", "Mo", "Mo", "S", "S", "S", "S", "S", "S", "S", "S", "Mo", "Mo", "Mo", "Mo", "Mo", "Mo", "S", "S", "S", "S", "S", "S", "S", "S", "Mo", "Mo", "Mo", "Mo", "Mo", "Mo", "S", "S", "S", "S", "S"], "cartesian_positions_angstrom": [[11.224, 7.941, -14.98], [10.82, 3.062, -14.98], [5.928, 5.154, -14.978], [3.765, 4.002, -14.606], [10.9, 5.511, -14.608], [3.984, 6.646, -14.608], [7.2, 6.595, -13.491], [4.677, 0.258, -13.495], [2.114, 1.242, -13.492], [12.428, 5.387, -12.7], [5.291, 7.691, -12.629], [4.018, 2.352, -12.632], [9.342, 6.126, -12.625], [9.863, 2.648, -12.22], [6.68, 0.912, -12.216], [6.772, 4.524, -12.215], [7.764, 2.691, -10.421], [12.425, 5.38, -10.299], [4.635, 2.656, -10.259], [9.3, 5.418, -10.259], [0.044, -0.003, -10.257], [3.107, 0.0, -10.032], [10.771, 2.71, -10.213], [6.28, 0.079, -10.215], [6.248, 5.284, -10.213], [3.073, 3.585, -9.739], [4.678, 6.248, -9.74], [10.887, 6.308, -9.74], [4.655, 0.885, -9.646], [1.567, 0.899, -9.645], [7.758, 6.287, -9.644], [9.241, 3.667, -9.628], [6.179, 3.481, -9.628], [7.874, 0.922, -9.627], [3.095, 3.589, -7.775], [4.663, 6.266, -7.775], [10.878, 6.285, -7.776], [9.284, 3.609, -7.74], [6.209, 3.546, -7.739], [7.802, 0.915, -7.739], [7.765, 6.263, -7.712], [1.542, 0.903, -7.713], [4.67, 0.904, -7.713], [12.424, 5.38, -7.21], [10.857, 2.704, -7.194], [6.232, 0.004, -7.194], [6.207, 5.36, -7.193], [4.633, 2.691, -7.169], [9.332, 5.401, -7.169], [4.671, 8.046, -7.169], [3.107, -0.0, -7.186], [7.765, 2.69, -7.138], [0.002, -0.009, -5.259], [10.868, 2.697, -5.269], [12.424, 5.38, -5.279], [7.766, 8.069, -5.261], [4.651, 2.693, -5.259], [6.208, 5.372, -5.269], [10.88, 8.068, -5.269], [7.766, 2.69, -5.247], [9.326, 5.385, -5.259], [7.769, 0.892, -4.684], [9.319, 3.591, -4.684], [10.877, 6.278, -4.69], [1.554, 0.899, -4.695], [3.101, 3.59, -4.69], [4.658, 6.269, -4.69], [4.662, 0.893, -4.695], [6.206, 3.584, -4.684], [7.762, 6.274, -4.695], [7.765, 0.897, -2.781], [9.318, 3.586, -2.781], [10.871, 6.276, -2.781], [1.553, 0.897, -2.781], [3.106, 3.586, -2.781], [4.659, 6.276, -2.781], [4.659, 0.897, -2.781], [6.212, 3.586, -2.781], [7.765, 6.276, -2.781], [0.0, 0.0, -2.193], [10.871, 2.69, -2.193], [12.424, 5.38, -2.193], [7.765, 8.069, -2.193], [4.659, 2.69, -2.193], [6.212, 5.38, -2.193], [10.871, 8.069, -2.193], [7.765, 2.69, -2.193], [9.318, 5.38, -2.193], [0.0, 0.0, -0.294], [10.871, 2.69, -0.294], [12.424, 5.38, -0.294], [7.765, 8.069, -0.294], [4.659, 2.69, -0.294], [6.212, 5.38, -0.294], [10.871, 8.069, -0.294], [7.765, 2.69, -0.294], [9.318, 5.38, -0.294], [7.765, 0.897, 0.294], [9.318, 3.586, 0.294], [10.871, 6.276, 0.294], [1.553, 0.897, 0.294], [3.106, 3.586, 0.294], [4.659, 6.276, 0.294], [4.659, 0.897, 0.294], [6.212, 3.586, 0.294], [7.765, 6.276, 0.294], [7.765, 0.897, 2.193], [9.318, 3.586, 2.193], [10.871, 6.276, 2.193], [1.553, 0.897, 2.193], [3.106, 3.586, 2.193], [4.659, 6.276, 2.193], [4.659, 0.897, 2.193], [6.212, 3.586, 2.193], [7.765, 6.276, 2.193], [0.0, 0.0, 2.781], [10.871, 2.69, 2.781], [12.424, 5.38, 2.781], [7.765, 8.069, 2.781], [4.659, 2.69, 2.781], [6.212, 5.38, 2.781], [10.871, 8.069, 2.781], [7.765, 2.69, 2.781], [9.318, 5.38, 2.781], [-0.001, 0.002, 4.672], [10.877, 2.689, 4.669], [12.424, 5.377, 4.672], [7.774, 8.079, 4.685], [4.663, 2.678, 4.684], [6.215, 5.38, 4.672], [10.86, 8.072, 4.684], [7.763, 2.685, 4.669], [9.316, 5.384, 4.669], [7.76, 0.893, 5.277], [9.318, 3.586, 5.255], [10.87, 6.272, 5.276], [1.551, 0.899, 5.276], [3.112, 3.584, 5.277], [4.659, 6.276, 5.272], [4.659, 0.896, 5.326], [6.216, 3.586, 5.276], [7.764, 6.282, 5.277], [9.318, 3.586, 7.123], [4.659, 6.276, 7.154], [10.872, 6.278, 7.162], [1.554, 0.894, 7.162], [6.21, 3.587, 7.162], [7.752, 6.306, 7.164], [7.746, 0.87, 7.164], [3.138, 3.582, 7.164], [4.659, 0.897, 7.276], [9.3, 5.367, 7.75], [10.869, 2.712, 7.751], [7.786, 2.68, 7.752], [3.11, 5.374, 7.768], [6.215, 5.385, 7.769], [9.312, -0.001, 7.768], [3.068, 0.002, 7.817], [10.888, 8.034, 7.817], [4.681, 2.722, 7.817], [9.334, 5.393, 9.597], [1.559, 2.667, 9.598], [7.745, 2.694, 9.599], [12.362, 5.385, 9.632], [6.237, 5.321, 9.633], [0.04, 0.049, 9.633], [3.089, 0.132, 9.769], [10.766, 7.985, 9.769], [4.785, 2.639, 9.77], [4.658, 6.274, 10.149], [7.75, 6.32, 10.216], [7.734, 0.857, 10.217], [3.153, 3.575, 10.217], [4.66, 0.896, 10.219], [1.472, 0.971, 10.326], [6.321, 3.618, 10.326], [10.845, 6.164, 10.327], [9.318, 3.586, 10.394], [4.66, 6.275, 11.874], [8.055, 6.073, 11.943], [7.792, 1.247, 11.945], [2.787, 3.433, 11.944], [10.161, 4.848, 12.197], [7.805, 3.682, 12.201], [9.992, 2.229, 12.202], [3.783, 4.96, 13.576], [6.235, 6.18, 13.577], [13.275, 7.688, 13.578], [11.142, 6.471, 13.785], [1.591, 0.568, 13.789], [5.908, 3.723, 13.788], [9.317, 3.586, 14.056], [4.66, 0.904, 15.23], [8.128, 0.772, 15.615], [7.474, 6.029, 15.615], [3.031, 3.965, 15.617], [12.441, 6.382, 15.872], [5.519, 7.556, 15.874], [5.337, 4.893, 15.874], [8.47, 7.705, 17.124], [3.989, 2.268, 17.126], [6.177, 0.793, 17.124], [1.871, 1.114, 17.42], [6.245, 3.207, 17.42], [10.526, 6.442, 17.421], [4.657, 6.276, 17.748], [9.316, 3.593, 18.839], [3.448, 3.432, 19.198], [7.454, 0.684, 19.2], [7.728, 6.658, 19.202], [3.138, 1.003, 19.508], [5.508, 2.166, 19.507], [9.99, 7.596, 19.508], [8.466, 2.329, 20.74], [8.649, 4.961, 20.74], [10.834, 3.483, 20.74], [6.506, 3.829, 21.04], [10.932, 5.904, 21.039], [1.198, 1.037, 21.044], [4.66, 0.9, 21.396], [4.65, 6.282, 22.426]]}, "structure_relaxed_in_r2scan": {"lattice_angstrom": [[9.318, 0.0, 0.0], [4.659, 8.069, 0.0], [-3.098, -1.823, 37.74]], "species": ["S", "S", "S", "Mo", "Mo", "Mo", "Mo", "Mo", "Mo", "S", "S", "S", "S", "S", "S", "S", "Al", "Al", "Al", "Al", "Al", "Al", "Al", "Al", "Al", "N", "N", "N", "N", "N", "N", "N", "N", "N", "Al", "Al", "Al", "Al", "Al", "Al", "Al", "Al", "Al", "N", "N", "N", "N", "N", "N", "N", "N", "N", "Al", "Al", "Al", "Al", "Al", "Al", "Al", "Al", "Al", "N", "N", "N", "N", "N", "N", "N", "N", "N", "Al", "Al", "Al", "Al", "Al", "Al", "Al", "Al", "Al", "N", "N", "N", "N", "N", "N", "N", "N", "N", "Al", "Al", "Al", "Al", "Al", "Al", "Al", "Al", "Al", "N", "N", "N", "N", "N", "N", "N", "N", "N", "Al", "Al", "Al", "Al", "Al", "Al", "Al", "Al", "Al", "N", "N", "N", "N", "N", "N", "N", "N", "N", "Al", "Al", "Al", "Al", "Al", "Al", "Al", "Al", "Al", "N", "N", "N", "N", "N", "N", "N", "N", "N", "Al", "Al", "Al", "Al", "Al", "Al", "Al", "Al", "Al", "N", "N", "N", "N", "N", "N", "N", "N", "N", "Al", "Al", "Al", "Al", "Al", "Al", "Al", "Al", "Al", "N", "N", "N", "N", "N", "N", "N", "N", "N", "S", "S", "S", "S", "Mo", "Mo", "Mo", "Mo", "Mo", "Mo", "S", "S", "S", "S", "S", "S", "S", "S", "Mo", "Mo", "Mo", "Mo", "Mo", "Mo", "S", "S", "S", "S", "S", "S", "S", "S", "Mo", "Mo", "Mo", "Mo", "Mo", "Mo", "S", "S", "S", "S", "S"], "cartesian_positions_angstrom": [[11.193, 7.935, -14.965], [10.824, 3.036, -14.969], [5.926, 5.169, -14.968], [3.789, 4.003, -14.613], [10.886, 5.472, -14.609], [3.952, 6.665, -14.607], [7.167, 6.616, -13.444], [4.668, 0.209, -13.442], [2.152, 1.25, -13.442], [12.423, 5.378, -12.701], [5.224, 7.739, -12.657], [4.095, 2.37, -12.654], [9.326, 6.035, -12.655], [9.874, 2.673, -12.194], [6.698, 0.878, -12.191], [6.731, 4.525, -12.193], [7.764, 2.689, -10.418], [12.423, 5.379, -10.302], [4.65, 2.656, -10.274], [9.293, 5.405, -10.275], [0.035, 0.009, -10.276], [3.106, 0.0, -10.249], [10.776, 2.705, -10.197], [6.273, 0.075, -10.196], [6.247, 5.29, -10.197], [3.083, 3.585, -9.725], [4.672, 6.256, -9.726], [10.881, 6.298, -9.725], [4.639, 0.88, -9.66], [1.577, 0.887, -9.66], [7.762, 6.302, -9.659], [9.244, 3.662, -9.605], [6.183, 3.486, -9.606], [7.869, 0.922, -9.605], [3.099, 3.586, -7.79], [4.663, 6.271, -7.79], [10.874, 6.282, -7.79], [9.282, 3.61, -7.74], [6.21, 3.544, -7.741], [7.804, 0.916, -7.74], [7.769, 6.284, -7.754], [1.557, 0.889, -7.754], [4.651, 0.897, -7.754], [12.424, 5.38, -7.2], [10.859, 2.696, -7.192], [6.223, 0.007, -7.192], [6.213, 5.366, -7.192], [4.633, 2.684, -7.161], [9.326, 5.405, -7.16], [4.677, 8.05, -7.16], [3.106, 0.0, -7.158], [7.765, 2.69, -7.12], [0.006, -0.008, -5.266], [10.868, 2.693, -5.281], [12.424, 5.38, -5.285], [7.765, 8.07, -5.264], [4.649, 2.689, -5.266], [6.21, 5.376, -5.281], [10.875, 8.07, -5.281], [7.765, 2.69, -5.246], [9.322, 5.389, -5.266], [7.769, 0.89, -4.677], [9.321, 3.593, -4.677], [10.877, 6.28, -4.683], [1.554, 0.901, -4.681], [3.1, 3.59, -4.683], [4.659, 6.269, -4.683], [4.663, 0.894, -4.681], [6.205, 3.586, -4.677], [7.761, 6.275, -4.681], [7.765, 0.897, -2.781], [9.318, 3.586, -2.781], [10.871, 6.276, -2.781], [1.553, 0.897, -2.781], [3.106, 3.586, -2.781], [4.659, 6.276, -2.781], [4.659, 0.897, -2.781], [6.212, 3.586, -2.781], [7.765, 6.276, -2.781], [0.0, 0.0, -2.193], [10.871, 2.69, -2.193], [12.424, 5.38, -2.193], [7.765, 8.069, -2.193], [4.659, 2.69, -2.193], [6.212, 5.38, -2.193], [10.871, 8.069, -2.193], [7.765, 2.69, -2.193], [9.318, 5.38, -2.193], [0.0, 0.0, -0.294], [10.871, 2.69, -0.294], [12.424, 5.38, -0.294], [7.765, 8.069, -0.294], [4.659, 2.69, -0.294], [6.212, 5.38, -0.294], [10.871, 8.069, -0.294], [7.765, 2.69, -0.294], [9.318, 5.38, -0.294], [7.765, 0.897, 0.294], [9.318, 3.586, 0.294], [10.871, 6.276, 0.294], [1.553, 0.897, 0.294], [3.106, 3.586, 0.294], [4.659, 6.276, 0.294], [4.659, 0.897, 0.294], [6.212, 3.586, 0.294], [7.765, 6.276, 0.294], [7.765, 0.897, 2.193], [9.318, 3.586, 2.193], [10.871, 6.276, 2.193], [1.553, 0.897, 2.193], [3.106, 3.586, 2.193], [4.659, 6.276, 2.193], [4.659, 0.897, 2.193], [6.212, 3.586, 2.193], [7.765, 6.276, 2.193], [0.0, 0.0, 2.781], [10.871, 2.69, 2.781], [12.424, 5.38, 2.781], [7.765, 8.069, 2.781], [4.659, 2.69, 2.781], [6.212, 5.38, 2.781], [10.871, 8.069, 2.781], [7.765, 2.69, 2.781], [9.318, 5.38, 2.781], [-0.002, 0.001, 4.676], [10.876, 2.689, 4.674], [12.425, 5.379, 4.676], [7.773, 8.081, 4.69], [4.664, 2.678, 4.69], [6.213, 5.382, 4.676], [10.858, 8.072, 4.69], [7.761, 2.687, 4.674], [9.316, 5.386, 4.674], [7.76, 0.893, 5.266], [9.318, 3.587, 5.244], [10.872, 6.273, 5.269], [1.549, 0.899, 5.269], [3.112, 3.586, 5.266], [4.659, 6.277, 5.27], [4.659, 0.898, 5.324], [6.215, 3.59, 5.269], [7.763, 6.284, 5.266], [9.318, 3.588, 7.12], [4.659, 6.278, 7.162], [10.876, 6.279, 7.166], [1.552, 0.894, 7.166], [6.208, 3.592, 7.166], [7.754, 6.308, 7.16], [7.744, 0.874, 7.16], [3.137, 3.582, 7.16], [4.659, 0.899, 7.292], [9.302, 5.373, 7.724], [10.871, 2.71, 7.726], [7.781, 2.682, 7.725], [3.11, 5.37, 7.755], [6.219, 5.391, 7.755], [9.306, 0.004, 7.756], [3.066, 0.002, 7.805], [10.891, 8.037, 7.805], [4.679, 2.726, 7.805], [9.335, 5.388, 9.587], [1.549, 2.674, 9.589], [7.752, 2.705, 9.588], [12.368, 5.382, 9.64], [6.24, 5.334, 9.639], [0.027, 0.05, 9.641], [3.082, 0.129, 9.773], [10.774, 7.988, 9.774], [4.78, 2.65, 9.774], [4.659, 6.278, 10.128], [7.768, 6.316, 10.206], [7.731, 0.884, 10.209], [3.136, 3.568, 10.208], [4.659, 0.899, 10.169], [1.468, 0.976, 10.293], [6.322, 3.625, 10.293], [10.847, 6.167, 10.292], [9.319, 3.59, 10.3], [4.656, 6.277, 11.882], [8.083, 6.066, 11.954], [7.794, 1.285, 11.957], [2.754, 3.424, 11.955], [10.196, 4.85, 12.207], [7.794, 3.724, 12.208], [9.964, 2.2, 12.21], [3.815, 4.921, 13.565], [6.256, 6.222, 13.561], [13.22, 7.687, 13.564], [11.121, 6.461, 13.778], [1.579, 0.587, 13.78], [5.928, 3.714, 13.779], [9.318, 3.593, 14.061], [4.643, 0.892, 15.274], [8.091, 0.75, 15.629], [7.457, 6.06, 15.63], [3.06, 3.957, 15.631], [12.41, 6.356, 15.84], [5.506, 7.592, 15.844], [5.371, 4.882, 15.845], [8.46, 7.682, 17.148], [3.978, 2.266, 17.137], [6.165, 0.783, 17.156], [1.852, 1.091, 17.447], [6.219, 3.221, 17.442], [10.55, 6.426, 17.452], [4.654, 6.276, 17.689], [9.309, 3.561, 18.898], [3.454, 3.416, 19.219], [7.448, 0.652, 19.222], [7.739, 6.64, 19.226], [3.131, 0.985, 19.517], [5.526, 2.17, 19.529], [10.006, 7.55, 19.544], [8.462, 2.262, 20.767], [8.626, 4.955, 20.768], [10.859, 3.465, 20.774], [6.545, 3.773, 21.058], [10.896, 5.862, 21.06], [1.219, 1.04, 21.056], [4.674, 0.876, 21.385], [4.667, 6.25, 22.521]]}}], "notes_on_the_results": {"notes": ["the search could add or remove atoms at the chemical potentials given, as if from a reservoir, and the interface energy includes what that gained; had the two crystals been their only source, with pure elements left over, the same cells would give 2.10 J/m², or less if those elements reacted in turn"]}, "run_times": ["structure search with the learned potential PET-MAD, 2 runs (208 to 221 atoms): 605 to 657 s each on 16 vCPUs (Intel Xeon).", "r²SCAN relaxation in our DFT code (221 atoms): 649 s on 16 vCPUs (Intel Xeon).", "r²SCAN single point in our DFT code (221 atoms): 1,194 s on 16 vCPUs (Intel Xeon)."]}